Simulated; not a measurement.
{"material": "amorphous B₀.₇Y₀.₃O₁.₅ on 4H-SiC", "family": "amorphous insulators on GaN and silicon carbide", "design": {"channel": "4H-SiC", "host": "B", "guest": "Y", "share": 0.3, "nitrogen": 0}, "what": "one periodic stack of amorphous B₀.₇Y₀.₃O₁.₅ and 4H-SiC(0001), with two interfaces", "formula": "Y13B31C120H24O78Si120", "method": "Quenched from the melt with the learned potential PET-MAD, and partly relaxed in r²SCAN with the channel's inner planes held. The barriers use this stack's line-up, HSE06 edges for the channel, and dielectric-dependent PBE0 edges for the vibrating glass. The channel is two mirrored halves, whose backs are capped with hydrogen and face each other across a gap.", "check_against_measurements": {"summary": "Barriers for holes were compared with 18 photoemission values from three groups, mostly of simple oxides on GaN. A change of insulator within one group's values was 0.63 eV off, against 1.03 eV for predicting no change, but among the metal oxides alone it was hardly better than predicting no change. Barriers for electrons failed the same check (1.6 eV off, no better than no change), and oxynitrides, the interface's own dipole and the other properties are unchecked.", "properties": {"barrier for holes": {"bar": "missed, with an error in a change of 0.63 eV, where 0.5 was allowed and predicting no change gives 1.03", "least_change_taken_as_resolved": "0.65 eV"}}, "failed": {"barrier for electrons": "an error in a change of 1.63 eV, against a bar of 0.50 and 1.60 for predicting no change"}}, "known_limit": "Against 12 measured cases on GaN and SiC, ten of this method's conduction edges were within about 0.8 eV, as often high as low. MgO's was about 3 eV too low, and that of an oxide of Al and Ti 1.5 eV too high. So a change in the barrier for electrons between insulators was no better than predicting none.", "caveats": ["By our own rule, a cell is partly crystallised if its cations' strongest Bragg peak is over half a perfect crystal's. Glassy ones have 0.15 to 0.4 of it, and some lie between.", "The hybrid's gaps of these glasses can miss those of real films by about 2 eV either way. Silica's is 9.9 eV against a measured 8.9 (Afanas'ev and Stesmans, 2000), and MgO's barriers on GaN are 2.3 eV for holes and 0.1 for electrons, against a measured 1.2 and 2.8 (Supardan and colleagues, 2019)."], "quench_ps": 14.1, "partly_crystallised": false, "strongest_bragg_peak_of_the_cations": 0.183, "barriers_ev": {"electrons": 2.189, "holes": 2.774}, "r2scan_gap_at_one_k_point_ev": 2.213, "largest_force_left_ev_angstrom": 0.102, "structure_from_learned_potential": {"lattice_angstrom": [[9.228, 5.328, 0.0], [-9.228, 5.328, 0.0], [0.0, 0.0, 46.184]], "sites_fractional": [["Si", 0.986, 0.4882, 0.595], ["Si", 0.1686, 0.8345, 0.5943], ["Si", 0.0036, 0.0023, 0.5962], ["Si", 0.168, 0.34, 0.5945], ["Si", 0.3326, 0.6616, 0.5934], ["Si", 0.34, 0.1714, 0.5931], ["Si", 0.5001, 0.502, 0.5917], ["Si", 0.6656, 0.8366, 0.593], ["Si", 0.5038, 0.9973, 0.5931], ["Si", 0.6631, 0.3336, 0.5912], ["Si", 0.8341, 0.6708, 0.5943], ["Si", 0.8355, 0.169, 0.5931], ["C", 0.1611, 0.6611, 0.5823], ["C", 0.3366, 0.0011, 0.5806], ["C", 0.1696, 0.1704, 0.5819], ["C", 0.3328, 0.4988, 0.5787], ["C", 0.4973, 0.8301, 0.5791], ["C", 0.4999, 0.336, 0.578], ["C", 0.6669, 0.6704, 0.5798], ["C", 0.8356, 0.0017, 0.5806], ["C", 0.6675, 0.167, 0.5794], ["C", 0.8304, 0.5012, 0.5798], ["C", 0.0035, 0.8367, 0.5805], ["C", 0.0004, 0.3333, 0.5794], ["Si", 0.1648, 0.6651, 0.5399], ["Si", 0.3338, 0.0001, 0.5392], ["Si", 0.1669, 0.1673, 0.5398], ["Si", 0.3329, 0.4995, 0.5385], ["Si", 0.4993, 0.8324, 0.5386], ["Si", 0.4997, 0.3338, 0.538], ["Si", 0.6668, 0.6676, 0.539], ["Si", 0.8341, 0.0003, 0.5394], ["Si", 0.6669, 0.1665, 0.5387], ["Si", 0.8333, 0.5006, 0.539], ["Si", 0.0008, 0.8343, 0.5395], ["Si", 0.0003, 0.3336, 0.5389], ["C", 0.1667, 0.5, 0.5253], ["C", 0.3333, 0.8333, 0.5253], ["C", 0.1667, 1.0, 0.5253], ["C", 0.3333, 0.3333, 0.5253], ["C", 0.5, 0.6667, 0.5253], ["C", 0.5, 0.1667, 0.5253], ["C", 0.6667, 0.5, 0.5253], ["C", 0.8333, 0.8333, 0.5253], ["C", 0.6667, 1.0, 0.5253], ["C", 0.8333, 0.3333, 0.5253], ["C", 0.0, 0.6667, 0.5253], ["C", 0.0, 0.1667, 0.5253], ["Si", 0.1667, 0.5, 0.4843], ["Si", 0.3333, 0.8333, 0.4843], ["Si", 0.1667, 1.0, 0.4843], ["Si", 0.3333, 0.3333, 0.4843], ["Si", 0.5, 0.6667, 0.4843], ["Si", 0.5, 0.1667, 0.4843], ["Si", 0.6667, 0.5, 0.4843], ["Si", 0.8333, 0.8333, 0.4843], ["Si", 0.6667, 1.0, 0.4843], ["Si", 0.8333, 0.3333, 0.4843], ["Si", 0.0, 0.6667, 0.4843], ["Si", 0.0, 0.1667, 0.4843], ["C", 0.1667, 0.6667, 0.4707], ["C", 0.3333, 0.0, 0.4707], ["C", 0.1667, 0.1667, 0.4707], ["C", 0.3333, 0.5, 0.4707], ["C", 0.5, 0.8333, 0.4707], ["C", 0.5, 0.3333, 0.4707], ["C", 0.6667, 0.6667, 0.4707], ["C", 0.8333, 0.0, 0.4707], ["C", 0.6667, 0.1667, 0.4707], ["C", 0.8333, 0.5, 0.4707], ["C", 0.0, 0.8333, 0.4707], ["C", 0.0, 0.3333, 0.4707], ["Si", 0.1667, 0.6667, 0.4298], ["Si", 0.3333, 0.0, 0.4298], ["Si", 0.1667, 0.1667, 0.4298], ["Si", 0.3333, 0.5, 0.4298], ["Si", 0.5, 0.8333, 0.4298], ["Si", 0.5, 0.3333, 0.4298], ["Si", 0.6667, 0.6667, 0.4298], ["Si", 0.8333, 0.0, 0.4298], ["Si", 0.6667, 0.1667, 0.4298], ["Si", 0.8333, 0.5, 0.4298], ["Si", 0.0, 0.8333, 0.4298], ["Si", 0.0, 0.3333, 0.4298], ["C", 1.0, 0.5, 0.4163], ["C", 0.1667, 0.8333, 0.4163], ["C", 0.0, 0.0, 0.4163], ["C", 0.1667, 0.3333, 0.4163], ["C", 0.3333, 0.6667, 0.4163], ["C", 0.3333, 0.1667, 0.4163], ["C", 0.5, 0.5, 0.4163], ["C", 0.6667, 0.8333, 0.4163], ["C", 0.5, 1.0, 0.4163], ["C", 0.6667, 0.3333, 0.4163], ["C", 0.8333, 0.6667, 0.4163], ["C", 0.8333, 0.1667, 0.4163], ["Si", 1.0, 0.5, 0.3753], ["Si", 0.1667, 0.8333, 0.3753], ["Si", 0.0, 0.0, 0.3753], ["Si", 0.1667, 0.3333, 0.3753], ["Si", 0.3333, 0.6667, 0.3753], ["Si", 0.3333, 0.1667, 0.3753], ["Si", 0.5, 0.5, 0.3753], ["Si", 0.6667, 0.8333, 0.3753], ["Si", 0.5, 1.0, 0.3753], ["Si", 0.6667, 0.3333, 0.3753], ["Si", 0.8333, 0.6667, 0.3753], ["Si", 0.8333, 0.1667, 0.3753], ["C", 0.1667, 0.6667, 0.3616], ["C", 0.3333, 0.0, 0.3616], ["C", 0.1667, 0.1667, 0.3616], ["C", 0.3333, 0.5, 0.3616], ["C", 0.5, 0.8333, 0.3616], ["C", 0.5, 0.3333, 0.3616], ["C", 0.6667, 0.6667, 0.3616], ["C", 0.8333, 0.0, 0.3616], ["C", 0.6667, 0.1667, 0.3616], ["C", 0.8333, 0.5, 0.3616], ["C", 0.0, 0.8333, 0.3616], ["C", 0.0, 0.3333, 0.3616], ["H", 0.1667, 0.6667, 0.3385], ["H", 0.3333, 0.0, 0.3385], ["H", 0.1667, 0.1667, 0.3385], ["H", 0.3333, 0.5, 0.3385], ["H", 0.5, 0.8333, 0.3385], ["H", 0.5, 0.3333, 0.3385], ["H", 0.6667, 0.6667, 0.3385], ["H", 0.8333, 0.0, 0.3385], ["H", 0.6667, 0.1667, 0.3385], ["H", 0.8333, 0.5, 0.3385], ["H", 0.0, 0.8333, 0.3385], ["H", 0.0, 0.3333, 0.3385], ["Si", 0.0016, 0.503, 1.0], ["Si", 0.159, 0.8356, 0.9992], ["Si", 0.0024, 0.0015, 0.0029], ["Si", 0.1727, 0.3387, 0.002], ["Si", 0.3351, 0.6706, 0.999], ["Si", 0.34, 0.1667, 0.0006], ["Si", 0.4969, 0.4999, 0.0018], ["Si", 0.67, 0.8396, 0.9985], ["Si", 0.4974, 0.0033, 0.9996], ["Si", 0.6732, 0.344, 0.9997], ["Si", 0.8296, 0.6631, 0.0017], ["Si", 0.8379, 0.1698, 0.9993], ["C", 0.1682, 0.6723, 0.0124], ["C", 0.3301, 0.9979, 0.0138], ["C", 0.1724, 0.1701, 0.0135], ["C", 0.3344, 0.5052, 0.0149], ["C", 0.5018, 0.8382, 0.0125], ["C", 0.5026, 0.3353, 0.014], ["C", 0.6643, 0.6686, 0.0132], ["C", 0.8356, 0.0029, 0.014], ["C", 0.6677, 0.1708, 0.0117], ["C", 0.8367, 0.5021, 0.0151], ["C", 0.9959, 0.832, 0.0147], ["C", 0.0038, 0.3362, 0.0136], ["Si", 0.1671, 0.6681, 0.0539], ["Si", 0.3326, 0.9989, 0.0546], ["Si", 0.168, 0.1676, 0.0548], ["Si", 0.3334, 0.5014, 0.0552], ["Si", 0.5002, 0.8343, 0.0539], ["Si", 0.5007, 0.3335, 0.0547], ["Si", 0.6661, 0.6674, 0.0544], ["Si", 0.8331, 0.0002, 0.0546], ["Si", 0.6669, 0.1675, 0.0538], ["Si", 0.8339, 0.5, 0.0551], ["Si", 0.9992, 0.8324, 0.0552], ["Si", 0.0005, 0.3339, 0.0545], ["C", 0.1667, 0.5, 0.068], ["C", 0.3333, 0.8333, 0.068], ["C", 0.1667, 1.0, 0.068], ["C", 0.3333, 0.3333, 0.068], ["C", 0.5, 0.6667, 0.068], ["C", 0.5, 0.1667, 0.068], ["C", 0.6667, 0.5, 0.068], ["C", 0.8333, 0.8333, 0.068], ["C", 0.6667, 1.0, 0.068], ["C", 0.8333, 0.3333, 0.068], ["C", 0.0, 0.6667, 0.068], ["C", 0.0, 0.1667, 0.068], ["Si", 0.1667, 0.5, 0.109], ["Si", 0.3333, 0.8333, 0.109], ["Si", 0.1667, 1.0, 0.109], ["Si", 0.3333, 0.3333, 0.109], ["Si", 0.5, 0.6667, 0.109], ["Si", 0.5, 0.1667, 0.109], ["Si", 0.6667, 0.5, 0.109], ["Si", 0.8333, 0.8333, 0.109], ["Si", 0.6667, 1.0, 0.109], ["Si", 0.8333, 0.3333, 0.109], ["Si", 0.0, 0.6667, 0.109], ["Si", 0.0, 0.1667, 0.109], ["C", 0.1667, 0.6667, 0.1227], ["C", 0.3333, 0.0, 0.1227], ["C", 0.1667, 0.1667, 0.1227], ["C", 0.3333, 0.5, 0.1227], ["C", 0.5, 0.8333, 0.1227], ["C", 0.5, 0.3333, 0.1227], ["C", 0.6667, 0.6667, 0.1227], ["C", 0.8333, 0.0, 0.1227], ["C", 0.6667, 0.1667, 0.1227], ["C", 0.8333, 0.5, 0.1227], ["C", 0.0, 0.8333, 0.1227], ["C", 0.0, 0.3333, 0.1227], ["Si", 0.1667, 0.6667, 0.1636], ["Si", 0.3333, 0.0, 0.1636], ["Si", 0.1667, 0.1667, 0.1636], ["Si", 0.3333, 0.5, 0.1636], ["Si", 0.5, 0.8333, 0.1636], ["Si", 0.5, 0.3333, 0.1636], ["Si", 0.6667, 0.6667, 0.1636], ["Si", 0.8333, 0.0, 0.1636], ["Si", 0.6667, 0.1667, 0.1636], ["Si", 0.8333, 0.5, 0.1636], ["Si", 0.0, 0.8333, 0.1636], ["Si", 0.0, 0.3333, 0.1636], ["C", 1.0, 0.5, 0.1771], ["C", 0.1667, 0.8333, 0.1771], ["C", 0.0, 0.0, 0.1771], ["C", 0.1667, 0.3333, 0.1771], ["C", 0.3333, 0.6667, 0.1771], ["C", 0.3333, 0.1667, 0.1771], ["C", 0.5, 0.5, 0.1771], ["C", 0.6667, 0.8333, 0.1771], ["C", 0.5, 1.0, 0.1771], ["C", 0.6667, 0.3333, 0.1771], ["C", 0.8333, 0.6667, 0.1771], ["C", 0.8333, 0.1667, 0.1771], ["Si", 1.0, 0.5, 0.2181], ["Si", 0.1667, 0.8333, 0.2181], ["Si", 0.0, 0.0, 0.2181], ["Si", 0.1667, 0.3333, 0.2181], ["Si", 0.3333, 0.6667, 0.2181], ["Si", 0.3333, 0.1667, 0.2181], ["Si", 0.5, 0.5, 0.2181], ["Si", 0.6667, 0.8333, 0.2181], ["Si", 0.5, 1.0, 0.2181], ["Si", 0.6667, 0.3333, 0.2181], ["Si", 0.8333, 0.6667, 0.2181], ["Si", 0.8333, 0.1667, 0.2181], ["C", 0.1667, 0.6667, 0.2317], ["C", 0.3333, 0.0, 0.2317], ["C", 0.1667, 0.1667, 0.2317], ["C", 0.3333, 0.5, 0.2317], ["C", 0.5, 0.8333, 0.2317], ["C", 0.5, 0.3333, 0.2317], ["C", 0.6667, 0.6667, 0.2317], ["C", 0.8333, 0.0, 0.2317], ["C", 0.6667, 0.1667, 0.2317], ["C", 0.8333, 0.5, 0.2317], ["C", 0.0, 0.8333, 0.2317], ["C", 0.0, 0.3333, 0.2317], ["H", 0.1667, 0.6667, 0.2549], ["H", 0.3333, 0.0, 0.2549], ["H", 0.1667, 0.1667, 0.2549], ["H", 0.3333, 0.5, 0.2549], ["H", 0.5, 0.8333, 0.2549], ["H", 0.5, 0.3333, 0.2549], ["H", 0.6667, 0.6667, 0.2549], ["H", 0.8333, 0.0, 0.2549], ["H", 0.6667, 0.1667, 0.2549], ["H", 0.8333, 0.5, 0.2549], ["H", 0.0, 0.8333, 0.2549], ["H", 0.0, 0.3333, 0.2549], ["B", 0.1881, 0.8334, 0.6581], ["O", 0.7662, 0.2462, 0.7335], ["O", 0.1301, 0.8491, 0.9636], ["O", 0.562, 0.5086, 0.7162], ["Y", 0.8482, 0.8312, 0.6613], ["O", 0.7937, 0.563, 0.7968], ["O", 0.6852, 0.0965, 0.7761], ["O", 0.8547, 0.1705, 0.9648], ["O", 0.4705, 0.4786, 0.9662], ["O", 0.6356, 0.2998, 0.8595], ["Y", 0.4303, 0.0804, 0.8754], ["B", 0.5103, 0.2686, 0.6406], ["O", 0.3849, 0.4961, 0.875], ["O", 0.0063, 0.2898, 0.909], ["B", 0.5767, 0.3836, 0.8663], ["O", 0.3088, 0.8708, 0.6743], ["B", 0.3172, 0.8195, 0.7006], ["O", 0.1703, 0.3682, 0.6298], ["B", 0.2526, 0.5195, 0.6467], ["O", 0.4774, 0.0091, 0.9632], ["O", 0.1911, 0.8471, 0.6293], ["O", 0.9311, 0.0474, 0.6853], ["O", 0.9653, 0.7464, 0.8649], ["B", 0.11, 0.8407, 0.8608], ["O", 0.425, 0.2993, 0.8711], ["B", 0.4168, 0.0876, 0.9488], ["O", 0.6384, 0.3208, 0.6265], ["O", 0.608, 0.938, 0.6721], ["O", 0.6852, 0.7684, 0.7092], ["O", 0.6865, 0.3789, 0.9647], ["B", 0.1688, 0.3776, 0.7288], ["O", 0.5242, 0.2935, 0.6701], ["B", 0.1035, 0.5841, 0.8423], ["O", 0.0596, 0.7916, 0.673], ["Y", 0.2883, 0.2416, 0.7645], ["B", 0.132, 0.5442, 0.6918], ["O", 0.2033, 0.354, 0.9654], ["O", 0.0043, 0.5631, 0.6981], ["O", 0.6463, 0.6792, 0.7571], ["B", 0.4318, 0.5387, 0.9025], ["O", 0.2203, 0.839, 0.8791], ["O", 0.1111, 0.41, 0.7046], ["O", 0.6573, 0.5307, 0.866], ["B", 0.0458, 0.8997, 0.9504], ["O", 0.1815, 0.9752, 0.8467], ["O", 0.3467, 0.4867, 0.666], ["B", 0.4169, 0.1879, 0.6886], ["O", 0.7675, 0.5275, 0.9216], ["O", 0.2013, 0.1312, 0.8068], ["O", 0.8183, 0.2895, 0.6721], ["B", 0.6283, 0.9541, 0.7676], ["O", 0.8174, 0.6426, 0.9665], ["B", 0.5944, 0.927, 0.6436], ["O", 0.3381, 0.6633, 0.9638], ["O", 0.7443, 0.936, 0.9043], ["B", 0.1178, 0.7586, 0.7994], ["O", 0.0177, 0.997, 0.9672], ["Y", 0.9962, 0.2729, 0.8628], ["Y", 0.5166, 0.8341, 0.9306], ["B", 0.4793, 0.5335, 0.6537], ["O", 0.1662, 0.2484, 0.7257], ["O", 0.1256, 0.7066, 0.8282], ["O", 0.9326, 0.4406, 0.6291], ["O", 0.7249, 0.493, 0.748], ["Y", 0.9231, 0.082, 0.9323], ["O", 0.2611, 0.6762, 0.7077], ["B", 0.7408, 0.2285, 0.7625], ["O", 0.8347, 0.6362, 0.6911], ["O", 0.4988, 0.4939, 0.6269], ["O", 0.7921, 0.0823, 0.862], ["O", 0.5575, 0.9706, 0.8863], ["B", 0.7587, 0.5128, 0.9502], ["O", 0.2251, 0.4597, 0.7528], ["B", 0.9707, 0.6627, 0.6874], ["O", 0.0081, 0.0082, 0.6312], ["Y", 0.1402, 0.2201, 0.6746], ["O", 0.4888, 0.1572, 0.7102], ["O", 0.0032, 0.504, 0.9652], ["O", 0.1877, 0.2603, 0.8629], ["Y", 0.7686, 0.0855, 0.7004], ["O", 0.3588, 0.1564, 0.9652], ["B", 0.3431, 0.4267, 0.9526], ["O", 0.5044, 0.8461, 0.7772], ["B", 0.6978, 0.9979, 0.8823], ["O", 0.5234, 0.985, 0.6281], ["B", 0.3992, 0.049, 0.7305], ["O", 0.3802, 0.9085, 0.7247], ["O", 0.3431, 0.0756, 0.753], ["O", 0.3746, 0.191, 0.6285], ["B", 0.5977, 0.5266, 0.7487], ["O", 0.174, 0.5984, 0.8683], ["Y", 0.7353, 0.4025, 0.7034], ["O", 0.6611, 0.8559, 0.6289], ["O", 0.2774, 0.1337, 0.686], ["B", 0.2326, 0.7198, 0.886], ["B", 0.6822, 0.7883, 0.7389], ["O", 0.7685, 0.3429, 0.7808], ["O", 0.8333, 0.6831, 0.6284], ["B", 0.8622, 0.3086, 0.6439], ["B", 0.1602, 0.0007, 0.8166], ["O", 0.5512, 0.6586, 0.9107], ["O", 0.9918, 0.4502, 0.8368], ["O", 0.4144, 0.0889, 0.9202], ["O", 0.9887, 0.8832, 0.9239], ["O", 0.8371, 0.1839, 0.6287], ["Y", 0.8236, 0.5225, 0.8381], ["O", 0.342, 0.6416, 0.628], ["O", 0.2888, 0.709, 0.911], ["O", 0.6761, 0.8561, 0.9637], ["O", 0.6012, 0.6207, 0.6695], ["O", 0.1335, 0.6932, 0.7769], ["B", 0.7645, 0.469, 0.7749], ["B", 0.6129, 0.6265, 0.6993], ["Y", 0.3075, 0.6928, 0.7561], ["O", 0.7088, 0.9285, 0.7456], ["O", 0.3301, 0.4436, 0.9235], ["O", 0.1009, 0.8772, 0.7995], ["Y", 0.7867, 0.7113, 0.8996], ["B", 0.3243, 0.3488, 0.8688], ["O", 0.1581, 0.5488, 0.6623], ["Y", 0.1354, 0.4948, 0.9333], ["O", 0.4877, 0.425, 0.7656]]}, "structure_after_r2scan": {"lattice_angstrom": [[9.228, 5.328, 0.0], [-9.228, 5.328, 0.0], [0.0, 0.0, 46.184]], "sites_fractional": [["Si", 0.9851, 0.4865, 0.5945], ["Si", 0.168, 0.8317, 0.5945], ["Si", 0.0032, 0.9999, 0.5958], ["Si", 0.1668, 0.3364, 0.5935], ["Si", 0.3304, 0.6577, 0.5937], ["Si", 0.3381, 0.1692, 0.5925], ["Si", 0.4992, 0.4995, 0.5914], ["Si", 0.6645, 0.8336, 0.5927], ["Si", 0.5035, 0.9948, 0.5933], ["Si", 0.6618, 0.3311, 0.591], ["Si", 0.833, 0.6684, 0.5938], ["Si", 0.8352, 0.1671, 0.5927], ["C", 0.1606, 0.6595, 0.5823], ["C", 0.3359, 0.999, 0.5809], ["C", 0.1682, 0.1676, 0.5814], ["C", 0.3323, 0.4969, 0.5785], ["C", 0.4957, 0.8272, 0.5794], ["C", 0.499, 0.334, 0.5778], ["C", 0.6659, 0.668, 0.5797], ["C", 0.8349, 0.9994, 0.5806], ["C", 0.6668, 0.1649, 0.5794], ["C", 0.8292, 0.4992, 0.5796], ["C", 0.0033, 0.8345, 0.5805], ["C", 0.9998, 0.3317, 0.5791], ["Si", 0.1647, 0.6646, 0.5399], ["Si", 0.3339, 0.9997, 0.5393], ["Si", 0.1667, 0.1668, 0.5396], ["Si", 0.3329, 0.4993, 0.5384], ["Si", 0.4988, 0.8317, 0.5388], ["Si", 0.4996, 0.3336, 0.5379], ["Si", 0.6666, 0.6672, 0.5389], ["Si", 0.8341, 0.9999, 0.5393], ["Si", 0.6667, 0.1661, 0.5387], ["Si", 0.8329, 0.5002, 0.5389], ["Si", 0.0008, 0.8338, 0.5396], ["Si", 0.0001, 0.3333, 0.5387], ["C", 0.1667, 0.5, 0.5253], ["C", 0.3333, 0.8333, 0.5253], ["C", 0.1667, 1.0, 0.5253], ["C", 0.3333, 0.3333, 0.5253], ["C", 0.5, 0.6667, 0.5253], ["C", 0.5, 0.1667, 0.5253], ["C", 0.6667, 0.5, 0.5253], ["C", 0.8333, 0.8333, 0.5253], ["C", 0.6667, 1.0, 0.5253], ["C", 0.8333, 0.3333, 0.5253], ["C", 0.0, 0.6667, 0.5253], ["C", 0.0, 0.1667, 0.5253], ["Si", 0.1667, 0.5, 0.4843], ["Si", 0.3333, 0.8333, 0.4843], ["Si", 0.1667, 1.0, 0.4843], ["Si", 0.3333, 0.3333, 0.4843], ["Si", 0.5, 0.6667, 0.4843], ["Si", 0.5, 0.1667, 0.4843], ["Si", 0.6667, 0.5, 0.4843], ["Si", 0.8333, 0.8333, 0.4843], ["Si", 0.6667, 1.0, 0.4843], ["Si", 0.8333, 0.3333, 0.4843], ["Si", 0.0, 0.6667, 0.4843], ["Si", 0.0, 0.1667, 0.4843], ["C", 0.1667, 0.6667, 0.4707], ["C", 0.3333, 0.0, 0.4707], ["C", 0.1667, 0.1667, 0.4707], ["C", 0.3333, 0.5, 0.4707], ["C", 0.5, 0.8333, 0.4707], ["C", 0.5, 0.3333, 0.4707], ["C", 0.6667, 0.6667, 0.4707], ["C", 0.8333, 0.0, 0.4707], ["C", 0.6667, 0.1667, 0.4707], ["C", 0.8333, 0.5, 0.4707], ["C", 0.0, 0.8333, 0.4707], ["C", 0.0, 0.3333, 0.4707], ["Si", 0.1667, 0.6667, 0.4298], ["Si", 0.3333, 0.0, 0.4298], ["Si", 0.1667, 0.1667, 0.4298], ["Si", 0.3333, 0.5, 0.4298], ["Si", 0.5, 0.8333, 0.4298], ["Si", 0.5, 0.3333, 0.4298], ["Si", 0.6667, 0.6667, 0.4298], ["Si", 0.8333, 0.0, 0.4298], ["Si", 0.6667, 0.1667, 0.4298], ["Si", 0.8333, 0.5, 0.4298], ["Si", 0.0, 0.8333, 0.4298], ["Si", 0.0, 0.3333, 0.4298], ["C", 1.0, 0.5, 0.4163], ["C", 0.1667, 0.8333, 0.4163], ["C", 0.0, 0.0, 0.4163], ["C", 0.1667, 0.3333, 0.4163], ["C", 0.3333, 0.6667, 0.4163], ["C", 0.3333, 0.1667, 0.4163], ["C", 0.5, 0.5, 0.4163], ["C", 0.6667, 0.8333, 0.4163], ["C", 0.5, 1.0, 0.4163], ["C", 0.6667, 0.3333, 0.4163], ["C", 0.8333, 0.6667, 0.4163], ["C", 0.8333, 0.1667, 0.4163], ["Si", 1.0, 0.5, 0.3753], ["Si", 0.1667, 0.8333, 0.3753], ["Si", 0.0, 0.0, 0.3753], ["Si", 0.1667, 0.3333, 0.3753], ["Si", 0.3333, 0.6667, 0.3753], ["Si", 0.3333, 0.1667, 0.3753], ["Si", 0.5, 0.5, 0.3753], ["Si", 0.6667, 0.8333, 0.3753], ["Si", 0.5, 1.0, 0.3753], ["Si", 0.6667, 0.3333, 0.3753], ["Si", 0.8333, 0.6667, 0.3753], ["Si", 0.8333, 0.1667, 0.3753], ["C", 0.1667, 0.6667, 0.3616], ["C", 0.3333, 0.0, 0.3616], ["C", 0.1667, 0.1667, 0.3616], ["C", 0.3333, 0.5, 0.3616], ["C", 0.5, 0.8333, 0.3616], ["C", 0.5, 0.3333, 0.3616], ["C", 0.6667, 0.6667, 0.3616], ["C", 0.8333, 0.0, 0.3616], ["C", 0.6667, 0.1667, 0.3616], ["C", 0.8333, 0.5, 0.3616], ["C", 0.0, 0.8333, 0.3616], ["C", 0.0, 0.3333, 0.3616], ["H", 0.1667, 0.6667, 0.3385], ["H", 0.3333, 0.0, 0.3385], ["H", 0.1667, 0.1667, 0.3385], ["H", 0.3333, 0.5, 0.3385], ["H", 0.5, 0.8333, 0.3385], ["H", 0.5, 0.3333, 0.3385], ["H", 0.6667, 0.6667, 0.3385], ["H", 0.8333, 0.0, 0.3385], ["H", 0.6667, 0.1667, 0.3385], ["H", 0.8333, 0.5, 0.3385], ["H", 0.0, 0.8333, 0.3385], ["H", 0.0, 0.3333, 0.3385], ["Si", 0.0008, 0.5017, 0.9997], ["Si", 0.1584, 0.8341, 0.9991], ["Si", 0.0016, 1.0, 0.0027], ["Si", 0.171, 0.3367, 0.0021], ["Si", 0.3341, 0.668, 0.9989], ["Si", 0.3389, 0.1656, 0.0006], ["Si", 0.4955, 0.4979, 0.0016], ["Si", 0.6693, 0.8389, 0.9981], ["Si", 0.4963, 0.0019, 0.9997], ["Si", 0.6718, 0.3418, 0.9997], ["Si", 0.828, 0.6611, 0.0013], ["Si", 0.8368, 0.1693, 0.9992], ["C", 0.1675, 0.6709, 0.0122], ["C", 0.3292, 0.9968, 0.0138], ["C", 0.1711, 0.1684, 0.0134], ["C", 0.3336, 0.5032, 0.0149], ["C", 0.501, 0.8368, 0.0122], ["C", 0.5018, 0.3343, 0.0139], ["C", 0.6634, 0.6676, 0.0127], ["C", 0.8351, 0.002, 0.0137], ["C", 0.6666, 0.1693, 0.0118], ["C", 0.8359, 0.5009, 0.0149], ["C", 0.9947, 0.8303, 0.0145], ["C", 0.0027, 0.3353, 0.0135], ["Si", 0.167, 0.6679, 0.0538], ["Si", 0.3323, 0.9986, 0.0546], ["Si", 0.1679, 0.1672, 0.0548], ["Si", 0.3333, 0.501, 0.0551], ["Si", 0.5, 0.8339, 0.0538], ["Si", 0.5005, 0.3333, 0.0547], ["Si", 0.6658, 0.6671, 0.0542], ["Si", 0.8331, 1.0, 0.0545], ["Si", 0.6667, 0.1672, 0.0538], ["Si", 0.8339, 0.4999, 0.0549], ["Si", 0.9988, 0.8319, 0.055], ["Si", 0.0004, 0.3337, 0.0544], ["C", 0.1667, 0.5, 0.068], ["C", 0.3333, 0.8333, 0.068], ["C", 0.1667, 1.0, 0.068], ["C", 0.3333, 0.3333, 0.068], ["C", 0.5, 0.6667, 0.068], ["C", 0.5, 0.1667, 0.068], ["C", 0.6667, 0.5, 0.068], ["C", 0.8333, 0.8333, 0.068], ["C", 0.6667, 1.0, 0.068], ["C", 0.8333, 0.3333, 0.068], ["C", 0.0, 0.6667, 0.068], ["C", 0.0, 0.1667, 0.068], ["Si", 0.1667, 0.5, 0.109], ["Si", 0.3333, 0.8333, 0.109], ["Si", 0.1667, 1.0, 0.109], ["Si", 0.3333, 0.3333, 0.109], ["Si", 0.5, 0.6667, 0.109], ["Si", 0.5, 0.1667, 0.109], ["Si", 0.6667, 0.5, 0.109], ["Si", 0.8333, 0.8333, 0.109], ["Si", 0.6667, 1.0, 0.109], ["Si", 0.8333, 0.3333, 0.109], ["Si", 0.0, 0.6667, 0.109], ["Si", 0.0, 0.1667, 0.109], ["C", 0.1667, 0.6667, 0.1227], ["C", 0.3333, 0.0, 0.1227], ["C", 0.1667, 0.1667, 0.1227], ["C", 0.3333, 0.5, 0.1227], ["C", 0.5, 0.8333, 0.1227], ["C", 0.5, 0.3333, 0.1227], ["C", 0.6667, 0.6667, 0.1227], ["C", 0.8333, 0.0, 0.1227], ["C", 0.6667, 0.1667, 0.1227], ["C", 0.8333, 0.5, 0.1227], ["C", 0.0, 0.8333, 0.1227], ["C", 0.0, 0.3333, 0.1227], ["Si", 0.1667, 0.6667, 0.1636], ["Si", 0.3333, 0.0, 0.1636], ["Si", 0.1667, 0.1667, 0.1636], ["Si", 0.3333, 0.5, 0.1636], ["Si", 0.5, 0.8333, 0.1636], ["Si", 0.5, 0.3333, 0.1636], ["Si", 0.6667, 0.6667, 0.1636], ["Si", 0.8333, 0.0, 0.1636], ["Si", 0.6667, 0.1667, 0.1636], ["Si", 0.8333, 0.5, 0.1636], ["Si", 0.0, 0.8333, 0.1636], ["Si", 0.0, 0.3333, 0.1636], ["C", 1.0, 0.5, 0.1771], ["C", 0.1667, 0.8333, 0.1771], ["C", 0.0, 0.0, 0.1771], ["C", 0.1667, 0.3333, 0.1771], ["C", 0.3333, 0.6667, 0.1771], ["C", 0.3333, 0.1667, 0.1771], ["C", 0.5, 0.5, 0.1771], ["C", 0.6667, 0.8333, 0.1771], ["C", 0.5, 1.0, 0.1771], ["C", 0.6667, 0.3333, 0.1771], ["C", 0.8333, 0.6667, 0.1771], ["C", 0.8333, 0.1667, 0.1771], ["Si", 1.0, 0.5, 0.2181], ["Si", 0.1667, 0.8333, 0.2181], ["Si", 0.0, 0.0, 0.2181], ["Si", 0.1667, 0.3333, 0.2181], ["Si", 0.3333, 0.6667, 0.2181], ["Si", 0.3333, 0.1667, 0.2181], ["Si", 0.5, 0.5, 0.2181], ["Si", 0.6667, 0.8333, 0.2181], ["Si", 0.5, 1.0, 0.2181], ["Si", 0.6667, 0.3333, 0.2181], ["Si", 0.8333, 0.6667, 0.2181], ["Si", 0.8333, 0.1667, 0.2181], ["C", 0.1667, 0.6667, 0.2317], ["C", 0.3333, 0.0, 0.2317], ["C", 0.1667, 0.1667, 0.2317], ["C", 0.3333, 0.5, 0.2317], ["C", 0.5, 0.8333, 0.2317], ["C", 0.5, 0.3333, 0.2317], ["C", 0.6667, 0.6667, 0.2317], ["C", 0.8333, 0.0, 0.2317], ["C", 0.6667, 0.1667, 0.2317], ["C", 0.8333, 0.5, 0.2317], ["C", 0.0, 0.8333, 0.2317], ["C", 0.0, 0.3333, 0.2317], ["H", 0.1667, 0.6667, 0.2549], ["H", 0.3333, 0.0, 0.2549], ["H", 0.1667, 0.1667, 0.2549], ["H", 0.3333, 0.5, 0.2549], ["H", 0.5, 0.8333, 0.2549], ["H", 0.5, 0.3333, 0.2549], ["H", 0.6667, 0.6667, 0.2549], ["H", 0.8333, 0.0, 0.2549], ["H", 0.6667, 0.1667, 0.2549], ["H", 0.8333, 0.5, 0.2549], ["H", 0.0, 0.8333, 0.2549], ["H", 0.0, 0.3333, 0.2549], ["B", 0.1846, 0.8193, 0.6581], ["O", 0.7612, 0.2352, 0.7331], ["O", 0.1291, 0.8469, 0.9633], ["O", 0.5609, 0.4958, 0.7164], ["Y", 0.8428, 0.8226, 0.6609], ["O", 0.8029, 0.5553, 0.7962], ["O", 0.6807, 0.0824, 0.7753], ["O", 0.8518, 0.1718, 0.9647], ["O", 0.4672, 0.4752, 0.9659], ["O", 0.6179, 0.2868, 0.8596], ["Y", 0.4177, 0.0677, 0.8758], ["B", 0.5054, 0.2637, 0.6403], ["O", 0.3714, 0.4877, 0.8748], ["O", 0.9967, 0.2696, 0.9085], ["B", 0.5597, 0.3711, 0.867], ["O", 0.3014, 0.8421, 0.6742], ["B", 0.3081, 0.7944, 0.7009], ["O", 0.1685, 0.3576, 0.6291], ["B", 0.2468, 0.5049, 0.6466], ["O", 0.4742, 0.0052, 0.9631], ["O", 0.1915, 0.8431, 0.6296], ["O", 0.9331, 0.0369, 0.6847], ["O", 0.951, 0.7324, 0.864], ["B", 0.0961, 0.8263, 0.8605], ["O", 0.4084, 0.2884, 0.8717], ["B", 0.411, 0.0816, 0.949], ["O", 0.6334, 0.3152, 0.6264], ["O", 0.6152, 0.936, 0.6721], ["O", 0.6879, 0.7561, 0.7092], ["O", 0.685, 0.3744, 0.9646], ["B", 0.1686, 0.3555, 0.7261], ["O", 0.517, 0.2797, 0.6702], ["B", 0.084, 0.5654, 0.8452], ["O", 0.055, 0.7763, 0.6725], ["Y", 0.2874, 0.2305, 0.7626], ["B", 0.1219, 0.5224, 0.6922], ["O", 0.1997, 0.3512, 0.9655], ["O", 0.9982, 0.5486, 0.6983], ["O", 0.6453, 0.6672, 0.7571], ["B", 0.4217, 0.5305, 0.9021], ["O", 0.2034, 0.8264, 0.8799], ["O", 0.0944, 0.3863, 0.7052], ["O", 0.6422, 0.518, 0.8667], ["B", 0.0422, 0.8944, 0.9504], ["O", 0.1679, 0.956, 0.8451], ["O", 0.3423, 0.4729, 0.6657], ["B", 0.4115, 0.1614, 0.6868], ["O", 0.7662, 0.52, 0.9213], ["O", 0.1939, 0.1069, 0.8036], ["O", 0.8149, 0.2846, 0.6713], ["B", 0.627, 0.9405, 0.7667], ["O", 0.8145, 0.6383, 0.966], ["B", 0.5966, 0.9235, 0.6436], ["O", 0.3378, 0.6573, 0.9637], ["O", 0.7318, 0.925, 0.9038], ["B", 0.121, 0.7333, 0.8002], ["O", 0.0162, 0.9941, 0.9668], ["Y", 0.9779, 0.2523, 0.8626], ["Y", 0.5052, 0.8249, 0.9313], ["B", 0.4756, 0.5233, 0.6536], ["O", 0.1816, 0.2365, 0.7207], ["O", 0.122, 0.6882, 0.8299], ["O", 0.9299, 0.4368, 0.6285], ["O", 0.7272, 0.4836, 0.7478], ["Y", 0.9048, 0.0647, 0.9335], ["O", 0.254, 0.6511, 0.7082], ["B", 0.7365, 0.2156, 0.762], ["O", 0.8287, 0.6206, 0.6901], ["O", 0.4985, 0.4899, 0.6267], ["O", 0.7727, 0.0641, 0.8608], ["O", 0.5425, 0.9569, 0.8864], ["B", 0.7574, 0.5073, 0.9502], ["O", 0.2247, 0.4312, 0.7513], ["B", 0.9656, 0.6481, 0.687], ["O", 0.0104, 0.0056, 0.631], ["Y", 0.143, 0.1927, 0.6697], ["O", 0.4846, 0.1301, 0.708], ["O", 0.0005, 0.5004, 0.9648], ["O", 0.1783, 0.2582, 0.8585], ["Y", 0.7795, 0.088, 0.6991], ["O", 0.3572, 0.1541, 0.9652], ["B", 0.3389, 0.4244, 0.9527], ["O", 0.503, 0.8304, 0.7759], ["B", 0.6824, 0.9838, 0.8819], ["O", 0.525, 0.9815, 0.6284], ["B", 0.3943, 0.0287, 0.7293], ["O", 0.3671, 0.8843, 0.7249], ["O", 0.3446, 0.0668, 0.7512], ["O", 0.3694, 0.1913, 0.6282], ["B", 0.5992, 0.5144, 0.7489], ["O", 0.1403, 0.5781, 0.8729], ["Y", 0.7284, 0.3885, 0.7029], ["O", 0.6605, 0.85, 0.6288], ["O", 0.2717, 0.0976, 0.6829], ["B", 0.212, 0.7073, 0.8884], ["B", 0.684, 0.7772, 0.7388], ["O", 0.7652, 0.3295, 0.7806], ["O", 0.8313, 0.6795, 0.628], ["B", 0.8619, 0.3053, 0.6432], ["B", 0.1563, 0.9787, 0.8142], ["O", 0.5417, 0.6507, 0.9099], ["O", 0.9728, 0.433, 0.8386], ["O", 0.4042, 0.0784, 0.9203], ["O", 0.9802, 0.8729, 0.9241], ["O", 0.8388, 0.1808, 0.6284], ["Y", 0.8057, 0.5062, 0.8383], ["O", 0.3344, 0.6313, 0.6283], ["O", 0.2769, 0.701, 0.9125], ["O", 0.6773, 0.8577, 0.963], ["O", 0.5967, 0.6092, 0.6699], ["O", 0.1384, 0.66, 0.7793], ["B", 0.7673, 0.4585, 0.7745], ["B", 0.6132, 0.6137, 0.6994], ["Y", 0.3085, 0.6648, 0.7561], ["O", 0.7113, 0.9174, 0.7453], ["O", 0.3231, 0.4366, 0.9235], ["O", 0.1115, 0.8553, 0.7975], ["Y", 0.7774, 0.7016, 0.8999], ["B", 0.3109, 0.3415, 0.8677], ["O", 0.1488, 0.5272, 0.6627], ["Y", 0.1214, 0.4765, 0.9325], ["O", 0.4911, 0.4123, 0.7662]]}, "definitions": "The barrier for holes is the channel's valence edge less the insulator's, and that for electrons is the insulator's conduction edge less the channel's. By our own rule, the glass's valence edge passes over one filled level for every 20 anions, which in oxides usually puts it 0.2 to 0.7 eV under the highest, and with nitrogen can put it further. Its conduction edge passes over up to as many empty levels that are spread over fewer than ten atoms.", "run_times": ["r²SCAN and HSE06 on the channel's crystal (8 atoms): 8 s on 16 vCPUs (Intel Xeon).", "melt, quench and vibrations of the glass with PET-MAD, 6 runs (125 atoms): 1,434 to 1,742 s each on 4 vCPUs (Intel Xeon).", "r²SCAN relaxation of the glass in the DFT code, 6 runs (125 atoms): 213 to 490 s each on 16 vCPUs (AMD EPYC, Intel Xeon).", "levels of the glass in the DFT code, once with HSE06 and twice with dielectric-dependent PBE0, 6 runs (125 atoms): 249 to 910 s each on 16 vCPUs (AMD EPYC, Intel Xeon).", "melt and quench of the insulator on the channel with PET-MAD, 10 runs (290 atoms): 879 to 3,133 s each on 16 vCPUs (AMD EPYC, Intel Xeon).", "r²SCAN relaxation of the stack in the DFT code, 10 runs (386 atoms): 173 to 389 s each on 16 vCPUs (AMD EPYC, Intel Xeon)."]}